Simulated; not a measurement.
{"formula": "Cu8Ga2Si", "space_group": "C2/m", "property": "electric field gradients and quadrupole couplings", "method": {"name": "r²SCAN", "program": "dft", "known_error": "In our tests on 74 crystals, 83 quadrupole couplings of various elements lay typically 10% from the measured ones, and within 25% four times in five, though small ones can be far off."}, "notes": ["The gradients are for atoms at rest. Vzz is the tensor's principal value of largest size. A coupling is the size of eQVzz/h, for the isotope's tabulated quadrupole moment Q (Stone, IAEA, INDC(NDS)-0833, 2021). A site's number counts its element's sites in the structure's order."], "caution": "Some of these results are doubtful; see the notes after them.", "values": {"sites": {"Cu1": {"Vzz_1e21_V_per_m2": 1.62, "asymmetry": 0.6, "Vzz_axis": "at 46° to its shortest bond (to Si)", "isotope": "63Cu", "quadrupole_coupling_size_MHz": 8.6, "highest_NQR_line_MHz": 4.55}, "Cu2": {"Vzz_1e21_V_per_m2": 1.09, "asymmetry": 0.82, "Vzz_axis": "at 39° to its shortest bond (to Si)", "isotope": "63Cu", "quadrupole_coupling_size_MHz": 5.79, "highest_NQR_line_MHz": 3.2}, "Cu3": {"Vzz_1e21_V_per_m2": -2.25, "asymmetry": 0.6, "Vzz_axis": "at 34° to its shortest bond (to Cu)", "isotope": "63Cu", "quadrupole_coupling_size_MHz": 12.0, "highest_NQR_line_MHz": 6.34}, "Cu4": {"Vzz_1e21_V_per_m2": 1.18, "asymmetry": 0.77, "Vzz_axis": "at 24° to its shortest bond (to Ga)", "isotope": "63Cu", "quadrupole_coupling_size_MHz": 6.25, "highest_NQR_line_MHz": 3.42}, "Ga": {"Vzz_1e21_V_per_m2": -1.77, "asymmetry": 0.43, "isotope": "69Ga", "quadrupole_coupling_size_MHz": 7.32, "highest_NQR_line_MHz": 3.77}, "Si": {"Vzz_1e21_V_per_m2": null}}}, "structure": {"cell": {"a": 13.006, "b": 3.686, "c": 5.766, "beta": 106.36}, "sites": [["Cu", "4i", 0.0892, 0, 0.4429], ["Cu", "4i", 0.1769, 0, 0.9129], ["Cu", "4i", 0.3624, 0, 0.8173], ["Cu", "4i", 0.4582, 0, 0.2686], ["Ga", "4i", 0.2806, 0, 0.3536], ["Si", "2a", 0, 0, 0]], "relaxed_in": "r²SCAN", "starting_structure": "a calculated one from the Alexandria database"}, "ground_state": {"method": "r²SCAN", "program": "dft", "energy_above_hull_meV_per_atom": 33, "magnetic_order": "none"}, "notes_on_the_results": {"notes": ["In 10²¹ V/m², Vzz comes out as −0.43 (asymmetry 0.53) at Si. That isn't given as a value, since it changes much with the k-points.", "At Cu1, a coarser mesh of k-points changes the gradient by 6%.", "At Cu2, a coarser mesh of k-points changes the gradient by 8%.", "At Cu4, a coarser mesh of k-points changes the gradient by 6%.", "By Löwdin's projections, Cu1's d orbitals hold 9.75 electrons, and dxy + dx²−y² − (dxz + dyz)/2 − dz² is +0.02, with z along the axis of Vzz; Cu3's d orbitals hold 9.73 electrons, and dxy + dx²−y² − (dxz + dyz)/2 − dz² is −0.03, with z along the axis of Vzz; Cu4's d orbitals hold 9.75 electrons, and dxy + dx²−y² − (dxz + dyz)/2 − dz² is +0.02, with z along the axis of Vzz. These counts move charge from anions to cations, so they compare only between sites with like neighbours, and to about 0.03 electron. A positive imbalance makes Vzz more positive, but uneven p orbitals, which aren't counted, often outweigh it.", "At Ga, a coarser mesh of k-points may change the gradient by up to a quarter, or by 0.04 × 10²¹ V/m² where it is small.", "Where the asymmetry is near 1, Vzz's sign and axis say little."]}, "run_times": {"this_property": ["r²SCAN single point with electric field gradients, 2 runs (11 atoms): 25 s (768 k-points) and 45 s (1,440 k-points) on 16 vCPUs (AMD EPYC).", "r²SCAN single point (11 atoms, 768 k-points): 36 s on 16 vCPUs (AMD EPYC).", "Together these used 28 vCPU-minutes."]}}